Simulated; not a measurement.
{"formula": "TlCr5Se8", "space_group": "C2/m", "property": "refractive index and optical absorption", "method": {"name": "r²SCAN by independent particles, moved to HSE06's gap, without excitons, local fields, phonons or spin–orbit coupling", "program": "dft", "known_error": "We have no test on magnets, and in our tests on 54 other crystals with direct gaps over 1.2 eV, it missed the refractive index measured below the gap by 3% on average."}, "notes": ["In a magnet one shift for all transitions is crude, and those within an ion's own shell, which colour many such crystals, are missing. With Tl, spin–orbit coupling could lower the edge by anything from almost nothing to about 1.2 eV, and no value from this spectrum is corrected for that. If p, d or f levels of Tl form a band edge, spin–orbit coupling mixes them, which can brighten a weak or forbidden transition, though not one that parity forbids, and can shrink the spread between polarisations.", "Spin–orbit coupling, which is left out, may change the gap and this spectrum.", "HSE06 can open a false gap in a magnetic chalcogenide, pnictide or intermetallic compound of V, Cr, Fe, Co or Ni that is really a metal, or make a real gap far too wide: in one of our tests three times the measured one.", "The onsets share the error of HSE06's gap. In our tests on 44 magnetic insulators of 3d metals, HSE06 missed the measured gap, mostly an edge of absorption, by 0.7 eV on average, and was usually too wide.", "Coordinates of k are in the reciprocal axes of the conventional cell.", "The remaining notes are on the crystal's structure and ground state.", "r²SCAN can choose the wrong magnetic order, or give one to a crystal that really has none."], "caution": "The crystal's structure or ground state is in some doubt; see the notes after the results.", "values": {"refractive_index_at_long_wavelengths": 3.48, "electronic_permittivity": 12.1, "refractive_index_at_589_nm": 3.53, "refractive_index_at_589_nm_by_polarisation": {"at 16° from c": 3.03, "along b": 3.54, "at 31° from a": 3.96}, "birefringence_at_long_wavelengths": 0.204, "birefringence_at_589_nm": 0.93, "abbe_number": null, "onset_of_direct_absorption_at_1_per_μm_eV": 1.21, "onset_above_band_gap_eV": 0.33, "onset_of_direct_absorption_at_10_per_μm_eV": 1.38, "direct_absorption_at_589_nm_per_μm": 29, "efficiency_of_an_ideal_solar_cell_0.5_μm_thick_by_direct_absorption_percent": 22.6}, "structure": {"cell": {"a": 18.949, "b": 3.665, "c": 9.089, "beta": 105.32}, "sites": [["Tl", "2a", 0, 0, 0], ["Cr", "2d", 0, 0.5, 0.5], ["Cr", "4i", 0.1578, 0, 0.4743], ["Cr", "4i", 0.2044, 0, 0.8343], ["Se", "4i", 0.0761, 0, 0.6515], ["Se", "4i", 0.2619, 0, 0.3441], ["Se", "4i", 0.3299, 0, 0.0109], ["Se", "4i", 0.4164, 0, 0.6775]], "relaxed_in": "r²SCAN", "starting_structure": "a measured one from the Crystallography Open Database"}, "ground_state": {"method": "r²SCAN", "program": "dft", "energy_above_hull_meV_per_atom": 0, "magnetic_order": "ferromagnetic"}, "notes_on_the_results": {"notes": ["Every transition is moved up by 0.41 eV, which makes the least direct gap 1.06 eV, as in HSE06. The band gap in HSE06 is 0.89 eV, and without phonons nothing is absorbed between the two.", "The transition across r²SCAN's least direct gap, at a point near k = (0, 0.16, 0), is weak: its Kane energy 2|p|²/m is 0.14 eV, as a mean over polarisations. The first transition at that point whose mean Kane energy is 1 eV or more lies 1.09 eV higher.", "Some polarisation reaches 1 per μm at 1.19 eV, and at 1.35 eV all of them do, a spread of 0.16 eV. The first polarisation lies along b and the last nearly perpendicular to the bc plane, 90° apart.", "Up to 8 eV, the mean ε₂, smoothed by 0.1 eV, has peaks of 9.8 at 1.9 eV, 10 at 3.1 eV and 10 at 3.8 eV.", "Light of 589 nm lies above the direct gap, so the index there is the real part of a complex one, which we haven't tested and which can change fast with the wavelength. The mean index doesn't rise from 656 nm to 486, where it is 3.71 and 3.26, so it has no Abbe number.", "Sunlight (AM1.5G) offers 52.1 mA/cm² above the band gap of 0.89 eV, of which a film 500 nm thick on a mirror, with no reflection at its front, absorbs 41.1 by direct transitions. With only the radiative loss of a perfect absorber with that gap, a film's efficiency would be 22.6%.", "The remaining notes are on the crystal's structure and ground state.", "The gap depends on the magnetic order: on the k-points of the final runs in r²SCAN, an order with opposed spins at +3.5 meV per Cr has a gap about 0.4 eV wider than the given order's.", "Without a U, the gap in r²SCAN of a compound with moments on an open d shell can be several times too narrow."]}, "run_times": {"this_property": ["HSE06 single point with band energies (14 atoms, 36 k-points, bands at 10 k-points, spin-polarised): 96 s on 16 vCPUs (AMD EPYC).", "PBEsol+U single point, 6 runs (14 atoms, 10 k-points, spin-polarised): 9 to 20 s each on 4 vCPUs, summing to 90 s.", "PBEsol+U search for the lowest filling of the orbitals (14 atoms, 10 k-points, spin-polarised, light settings): 14 s on 4 vCPUs (AMD EPYC).", "HSE06 single point with band energies (14 atoms, 36 k-points, bands at 10 k-points, spin-polarised): 7.4 min on 16 vCPUs (AMD EPYC).", "r²SCAN single point with independent-particle optics, 2 runs (14 atoms, 150 k-points, spin-polarised): 39 s (1 k-point for the optics, 46 empty bands) and 12 min (83 empty bands, k·p interpolation between the k-points) on 16 vCPUs (AMD EPYC).", "Together these used 5.9 vCPU-hours."]}}